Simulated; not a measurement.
{"formula": "Cu2ZnSnSe4", "space_group": "I-4", "property": "surface energy and work function", "of": {"face": "(1 0 1)", "terminations": ["half a plane of Cu, with Se at 0.53 Å and Zn at 1.27 Å beneath it as cut", "half a plane of Cu, with Se at 0.57 Å and Cu at 1.27 Å beneath it as cut"]}, "method": {"name": "r²SCAN on a slab", "program": "dft", "known_error": "In our r²SCAN tests, work functions were 0.2 eV too low on average and up to 0.7 (37 faces of 16 crystals), and five elements' mean surface energies within 21% of measurement; compounds' are untested."}, "notes": ["The surface stress is rough: in our test on one face of a metal, it went from 0.8 to 1.9 N/m with the mesh and the thickness.", "The cut leaves half of one plane on each side, and a face that ends in a whole plane can have very different values.", "The cut breaks 8.3 Cu–Se (2.41 to 2.42 Å) and 2.8 Zn–Se (2.46 Å) bonds per nm², for the two new faces together.", "The slab's two sides differ, so its energy and stress are their means, and any pair of numbers is in the order of the terminations.", "The slab is bare and stoichiometric. A learned potential (PET-OMat) chose its cut and starting positions, from which r²SCAN relaxed it, with its middle held. A reconstruction may have been missed, and no other thickness was tried.", "The values leave out spin–orbit coupling.", "The remaining notes are on the crystal's structure and ground state.", "r²SCAN puts Cu's and Ag's filled d levels too high, so such a compound's gap is typically 0.6 to 1.1 eV too narrow, and can close."], "caution": "Some of these results are doubtful; see the notes after them.", "structure": {"cell": {"a": 5.7, "c": 11.378}, "sites": [["Cu", "2a", 0, 0, 0], ["Cu", "2c", 0, 0.5, 0.25], ["Zn", "2b", 0, 0, 0.5], ["Sn", "2d", 0, 0.5, 0.75], ["Se", "8g", 0.2333, 0.259, 0.1201]], "relaxed_in": "r²SCAN", "starting_structure": "a calculated one from the Materials Project", "slab": {"atoms": 48, "thickness_A": 15.3, "surface_cell": {"a": 6.97, "b": 10.66, "gamma": 102.5}}}, "values": {"mean_surface_energy_J_per_m2": 0.46, "work_function_eV": [4.01, 5.24], "mean_tensile_surface_stress_averaged_over_directions_N_per_m": -0.2, "outer_atoms_move_out_from_slab_middle_A": [{"Cu": -0.94}, {"Cu": -1.02}]}, "ground_state": {"method": "r²SCAN", "program": "dft", "energy_above_hull_meV_per_atom": 6, "magnetic_order": "none"}, "notes_on_the_results": {"notes": ["Relaxing moves Cu atoms by up to 1.2 Å, so the values are of a face that has rearranged, and may no longer end as it was cut.", "The slab has a gap of 0.13 eV, at whose middle the Fermi level is taken.", "Another cut of this face gives 0.42 J/m², as the mean of its two sides."]}, "run_times": {"this_property": ["The learned potential PET-OMat, first guess at the structure, which DFT may not use (8 atoms): 10 s on 4 vCPUs (AMD EPYC).", "The learned potential PET-OMat, screening and relaxations of candidate slabs, 3 runs (at most 112 atoms): from 60 s (1 face) to 3.5 min (14 faces) on 16 vCPUs, summing to 6.2 min.", "r²SCAN relaxation in a fixed cell, 6 runs (cell with vacuum): from 5.6 min (24 atoms, 49 k-points, 6 steps) to 50 min (48 atoms, 25 k-points, 6 steps) on 16 vCPUs (AMD EPYC), summing to 1.9 h.", "r²SCAN single point, 11 runs: from 58 s (8 atoms, 1,040 k-points) to 11 min (48 atoms, 49 k-points, cell with vacuum) on 16 vCPUs (AMD EPYC), summing to 48 min.", "r²SCAN single point with band energies, 3 runs (cell with vacuum): from 6.4 min (24 atoms, 80 k-points, bands at 29 k-points) to 39 min (48 atoms, 48 k-points, bands at 17 k-points) on 16 vCPUs (AMD EPYC), summing to 63 min.", "Together these used 62 vCPU-hours.", "These runs were for 6 cuts of its faces together."]}}